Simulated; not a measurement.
{"formula": "Nb5Mo4Pd", "space_group": "P4/mmm", "property": "plasma frequency and Fermi velocity", "method": {"name": "r²SCAN", "program": "The DFT code and BoltzTraP2 26.3.1", "known_error": "In our tests on 28 metals, its plasma frequencies missed the measured ones by 13% in the median and were mostly too high, most of all in the magnets Fe and FeSn, at 1.7 and 2.6 times the measured."}, "notes": ["BoltzTraP2 interpolated the bands from 304 irreducible k-points. The sums over the Fermi surface are at 300 K, without spin–orbit coupling. The plasma frequency is Drude's, unscreened. All electrons are taken to have one mean free path λ, which isn't calculated. Correlations that make electrons heavier are left out."], "structure": {"cell": {"a": 3.238, "c": 15.952}, "sites": [["Nb", "1a", 0, 0, 0], ["Nb", "2g", 0, 0, 0.2008], ["Nb", "2g", 0, 0, 0.3961], ["Mo", "2h", 0.5, 0.5, 0.1002], ["Mo", "2h", 0.5, 0.5, 0.3029], ["Pd", "1d", 0.5, 0.5, 0.5]], "relaxed_in": "r²SCAN", "starting_structure": "a calculated one from the Alexandria database"}, "values": {"plasma_frequency_eV": 4.64, "rms_fermi_velocity_1e5_m_per_s": 3.82, "resistivity_times_mean_free_path_1e-16_ohm_m2": 11.0, "lowest_plasma_frequency_eV": 4.42, "highest_plasma_frequency_eV": 4.75, "resistivity_times_mean_free_path_along_best_axis_1e-16_ohm_m2": 9.76, "resistivity_times_mean_free_path_along_worst_axis_1e-16_ohm_m2": 14.7}, "ground_state": {"method": "r²SCAN", "program": "dft", "energy_above_hull_meV_per_atom": 48, "magnetic_order": "none"}, "notes_on_the_results": {"notes": ["The plasma frequency is 4.75 eV in the ab plane and 4.42 along c, with a root mean square of 4.64. On their own k-mesh, these sums have 0.94 states per eV and atom at the Fermi level.", "The resistivity times λ is 9.76 × 10⁻¹⁶ Ω m² in the ab plane and 14.7 along c, with a harmonic mean of 11.0."]}, "run_times": {"this_property": ["r²SCAN single point with band energies (10 atoms, 288 k-points, bands at 56 k-points): 18 s on 4 vCPUs (AMD EPYC).", "r²SCAN single point with band energies, 4 runs (10 atoms, 288 k-points): from 11 s (bands at 128 k-points) to 23 s (bands at 320 k-points) on 16 vCPUs (AMD EPYC), summing to 63 s.", "BoltzTraP2, band interpolation and Boltzmann transport, 3 runs (10 atoms): from 15 s (12 bands, 128 irreducible k-points) to 21 s (13 bands, 304 irreducible k-points) on 4 vCPUs (Intel Xeon), summing to 52 s.", "Together these used 21 vCPU-minutes."]}}